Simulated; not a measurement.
{"material": "amorphous SiO₂/largely crystalline HfO₂ with an oxide layer of 50% Dy and 50% Ta", "family": "dipole layers between amorphous silica and largely crystalline hafnia", "design": {"dopant": "Ta", "codopant": "Dy", "share": 50}, "added_cations_1e14_per_cm2": {"Dy": 3.63, "Ta": 3.63}, "method": "Learned potentials made this structure. NEP89 quenched the two films, and PET-MAD relaxed them, and then, with every mass set to 25 u, melted the middle of the stack at 5000 K, held it at 3200 K for 4.5 ps, cooled it to 1400 K in 9 ps and then to 100 K, and relaxed it. r²SCAN in our DFT code at 500 eV (PAW, Γ point, dipole correction) then relaxed it for up to 12 steps, towards 0.12 eV/Å. Atoms tagged 0 stayed where the potentials put them, and those tagged 2 moved as one body. The undoped stacks' and crystalline oxides' values were calculated beforehand in our DFT code, with the same PAW files. A threshold shift is the vacuum step of a blank, which is the same stack with a layer of HfO₂, less this stack's. The learned potential is poor for open 4f shells, so it melted Y in place of Dy, and only the DFT relaxation tells the two apart. There Dy is trivalent, with its 4f electrons held in the core, so their levels are left out of the gap.", "check_against_measurements": "This method missed its check: for six elements, differences between mean shifts were 0.32 V off, where 0.25 was allowed and predicting no change gives 0.44. That supports a large change's direction, and not its size. The other quantities are unchecked. Measured with Dy alone, in other stacks: about −0.25 V from a 1 nm cap, of which an unknown share reached the interface (Van Elshocht et al., Journal of Vacuum Science and Technology B 27, 209, 2009).", "limits": "There is no silicon channel, gate metal or fixed charge, and the layer was put at the interface by hand. The potentials have no explicit long-range electrostatics. PET-MAD's energies favour large dipoles more than r²SCAN's do, so it probably exaggerates differences between layers. The slab's free faces can set its gap. The melt's height is fixed by an assumed volume for each oxide, which the added thickness mostly repeats.", "note": "This is one small glass. Its step scatters from glass to glass by 0.6 to 1.2 V, depending on the layer, so only the mean of many is a prediction. A state's shares are as our DFT code divides it among the atoms, and another division would give other shares.", "caution": "Some of these results are doubtful; see the notes after them.", "zero_of_the_shifts": "The blank only adds HfO₂ to HfO₂, which should shift nothing, yet its vacuum step lies 0.26 ± 0.05 V from that of the stack with no layer, for an unknown cause. So the zero of these shifts is unsure by about that much, and those from the blank were mostly more negative than the measured ones. This layer's mean shift is negative from the blank and positive from the stack with no layer, so the calculation doesn't show which way it moves a threshold.", "threshold_shift_of_all_cells_V": {"mean": -0.116, "standard_error": 0.074, "cells": 128, "mean_from_the_stack_with_no_layer": 0.149}, "r2SCAN": {"vacuum_step_hafnia_less_silica_eV": -1.127, "slab_gap_eV": 4.054, "highest_filled_state_shares": {"O": 0.95, "Si": 0.0, "Hf": 0.03, "Dy": 0.0, "Ta": 0.01}, "lowest_empty_state_shares": {"O": 0.47, "Si": 0.0, "Hf": 0.52, "Dy": 0.01, "Ta": 0.0}, "threshold_shift_V": -0.547, "largest_force_left_eV_per_angstrom": 0.119, "dopants": {"Dy": {"effective_coordination_number": 5.83, "oxygen_bond_angstrom": 2.297, "share_of_its_oxygens_on_Si": 0.2, "share_of_its_oxygens_on_Hf": 0.76}, "Ta": {"effective_coordination_number": 4.84, "oxygen_bond_angstrom": 1.93, "share_of_its_oxygens_on_Si": 0.1, "share_of_its_oxygens_on_Hf": 0.8}}, "Si_O_Si_bridges": 45, "oxygens_on_one_Si": 6, "O_O_bonds": 0}, "structure_from_the_learned_potentials": {"cell_angstrom": [10.5, 10.5, 30.0], "elements": "O O O Si O O O Si Si Si O O O O Si O O O O O O O O O O Si Si O O O Si Si O Si O O Si O O O Si Si Si O Si O O Si O O O O O O O O Si O Si O O Si Si O Si O Si Si O Si O O O Hf O O Hf O O Hf O O O Hf O O Hf Hf Hf O O Hf Hf O O O Hf Hf O O O O O O O Hf O Hf Hf Hf O O O O O O O Hf O O Hf O O Hf O Hf O O O Hf Hf O Hf O O O O O O O O Hf Hf O O Dy O Ta O Dy Ta O O O O O O Dy O O Ta Dy O O O O O Ta", "tags": "100111011010110110000010100110101110001000001010011100100010110000110111221221111112122221112211212222122111121212221111221121111111212112222121111111111111111111111111", "positions_angstrom": [[8.115, 10.412, 12.341], [8.244, 7.063, 5.386], [1.873, 1.411, 7.205], [3.94, 4.946, 13.285], [1.812, 8.032, 14.708], [2.123, 6.027, 10.37], [1.326, 9.439, 7.474], [7.013, 6.475, 10.842], [10.143, 2.847, 9.847], [7.905, 9.722, 8.682], [7.408, 2.537, 12.259], [9.821, 8.393, 6.664], [7.914, 7.716, 11.43], [2.448, 4.696, 12.628], [4.308, 3.884, 6.595], [2.676, 0.787, 11.942], [5.929, 3.317, 10.262], [9.495, 9.501, 9.011], [7.973, 9.884, 5.471], [5.726, 4.216, 5.871], [7.394, 2.097, 5.738], [3.8, 10.243, 7.7], [9.556, 1.723, 13.568], [7.485, 3.846, 7.788], [7.404, 6.032, 9.365], [7.238, 3.66, 6.175], [0.405, 1.994, 6.955], [0.982, 3.497, 10.537], [7.244, 5.172, 11.814], [1.698, 5.361, 7.941], [4.772, 7.744, 12.095], [2.68, 9.256, 8.322], [3.538, 3.904, 10.606], [2.432, 9.79, 11.459], [9.523, 1.738, 10.877], [7.784, 0.582, 7.801], [1.443, 4.853, 6.411], [3.001, 4.612, 5.9], [5.154, 3.963, 12.75], [8.394, 4.509, 5.396], [8.338, 4.94, 8.646], [3.43, 1.327, 7.595], [1.965, 6.646, 8.88], [0.536, 7.417, 8.938], [7.253, 9.228, 11.596], [4.382, 4.26, 8.198], [9.178, 4.145, 9.751], [0.031, 8.687, 8.067], [7.431, 8.528, 7.643], [2.254, 9.687, 9.838], [3.47, 8.572, 11.741], [5.869, 8.949, 12.41], [0.649, 3.451, 6.318], [0.347, 5.81, 5.608], [7.054, 9.762, 10.056], [4.195, 2.248, 6.508], [9.213, 5.822, 5.923], [9.158, 5.789, 7.55], [6.42, 3.726, 11.77], [9.852, 1.128, 6.074], [4.369, 6.527, 13.116], [2.146, 4.534, 11.026], [8.248, 0.815, 6.247], [3.086, 7.684, 8.262], [8.273, 8.459, 6.228], [10.147, 2.132, 8.35], [0.606, 8.645, 13.824], [4.477, 3.302, 9.502], [3.798, 1.894, 9.067], [8.647, 1.477, 12.218], [1.152, 9.371, 12.431], [5.462, 6.941, 10.84], [9.108, 1.02, 22.338], [5.184, 9.856, 23.039], [7.034, 5.749, 19.562], [3.911, 2.714, 24.236], [5.384, 6.177, 22.726], [5.679, 9.569, 20.944], [9.475, 7.751, 21.86], [4.996, 2.444, 18.802], [6.199, 2.593, 20.567], [1.616, 7.441, 17.722], [8.706, 8.998, 16.538], [2.804, 7.739, 23.983], [3.368, 2.105, 19.904], [1.016, 4.39, 22.543], [5.278, 2.643, 22.696], [7.738, 0.977, 23.874], [0.346, 6.386, 22.526], [8.411, 9.617, 20.61], [9.482, 4.326, 19.043], [8.683, 6.226, 14.01], [2.564, 4.392, 23.846], [3.365, 9.694, 24.431], [8.832, 3.845, 21.945], [7.093, 6.993, 21.681], [10.446, 2.588, 22.803], [1.893, 0.778, 20.114], [5.983, 8.125, 23.528], [6.832, 5.964, 24.223], [3.77, 4.297, 22.2], [6.298, 4.362, 22.319], [1.478, 5.412, 15.899], [8.698, 9.498, 23.836], [1.11, 8.334, 23.073], [1.318, 8.007, 19.603], [9.459, 1.191, 16.796], [7.202, 0.665, 20.381], [7.197, 7.762, 16.238], [7.959, 7.598, 23.398], [4.371, 4.427, 19.484], [9.107, 2.646, 24.356], [7.471, 2.047, 15.246], [1.433, 2.722, 24.408], [1.534, 6.148, 24.287], [1.088, 0.731, 22.868], [2.895, 9.421, 19.732], [8.05, 7.733, 19.982], [9.687, 3.717, 16.5], [6.708, 8.244, 18.487], [10.195, 9.827, 22.274], [3.838, 7.767, 22.324], [6.456, 3.679, 18.092], [7.825, 3.909, 20.064], [6.122, 0.034, 24.614], [4.874, 9.2, 19.18], [0.846, 2.409, 20.86], [0.554, 9.681, 20.503], [5.954, 0.612, 18.846], [2.711, 6.975, 16.148], [10.111, 2.43, 18.195], [7.097, 7.368, 14.322], [7.87, 4.29, 23.721], [7.509, 4.531, 14.66], [6.401, 0.915, 22.309], [1.444, 6.351, 20.715], [0.012, 9.988, 14.584], [6.632, 2.729, 24.204], [9.262, 6.023, 23.734], [3.788, 0.917, 22.36], [3.989, 6.005, 24.245], [8.658, 0.094, 15.481], [2.663, 1.113, 24.007], [4.377, 7.215, 19.208], [10.008, 7.566, 13.449], [1.62, 1.022, 13.823], [6.26, 5.992, 16.841], [4.66, 9.848, 15.724], [9.822, 7.347, 19.12], [2.305, 4.124, 20.37], [5.328, 5.767, 18.52], [8.899, 6.477, 15.979], [1.071, 1.101, 18.449], [6.544, 9.893, 15.564], [1.49, 3.821, 18.085], [8.551, 1.971, 19.503], [9.764, 4.486, 13.652], [5.907, 3.88, 15.916], [4.139, 10.134, 17.447], [4.492, 7.993, 15.762], [2.528, 3.831, 16.44], [10.278, 5.748, 17.465], [3.767, 5.472, 17.185], [4.126, 2.763, 16.947], [3.495, 0.241, 14.636], [1.705, 2.632, 15.321], [3.887, 4.55, 14.847], [8.941, 3.273, 14.838]]}, "structure_after_r2SCAN": {"cell_angstrom": [10.5, 10.5, 30.0], "elements": "O O O Si O O O Si Si Si O O O O Si O O O O O O O O O O Si Si O O O Si Si O Si O O Si O O O Si Si Si O Si O O Si O O O O O O O O Si O Si O O Si Si O Si O Si Si O Si O O O Hf O O Hf O O Hf O O O Hf O O Hf Hf Hf O O Hf Hf O O O Hf Hf O O O O O O O Hf O Hf Hf Hf O O O O O O O Hf O O Hf O O Hf O Hf O O O Hf Hf O Hf O O O O O O O O Hf Hf O O Dy O Ta O Dy Ta O O O O O O Dy O O Ta Dy O O O O O Ta", "tags": "100111011010110110000010100110101110001000001010011100100010110000110111221221111112122221112211212222122111121212221111221121111111212112222121111111111111111111111111", "positions_angstrom": [[8.025, 10.402, 12.308], [8.244, 7.063, 5.386], [1.873, 1.411, 7.205], [3.909, 4.916, 13.252], [1.702, 7.983, 14.619], [2.115, 6.018, 10.364], [1.326, 9.439, 7.474], [6.986, 6.467, 10.829], [10.127, 2.837, 9.845], [7.905, 9.722, 8.682], [7.367, 2.52, 12.224], [9.821, 8.393, 6.664], [7.868, 7.733, 11.358], [2.416, 4.68, 12.611], [4.308, 3.884, 6.595], [2.496, 0.74, 11.974], [5.923, 3.336, 10.24], [9.495, 9.501, 9.011], [7.973, 9.884, 5.471], [5.726, 4.216, 5.871], [7.394, 2.097, 5.738], [3.8, 10.243, 7.7], [9.482, 1.614, 13.527], [7.485, 3.846, 7.788], [7.384, 6.015, 9.356], [7.238, 3.66, 6.175], [0.405, 1.994, 6.955], [0.97, 3.479, 10.523], [7.237, 5.166, 11.809], [1.698, 5.361, 7.941], [4.72, 7.711, 12.063], [2.68, 9.256, 8.322], [3.519, 3.905, 10.594], [2.35, 9.746, 11.446], [9.482, 1.725, 10.849], [7.784, 0.582, 7.801], [1.443, 4.853, 6.411], [3.001, 4.612, 5.9], [5.141, 3.941, 12.74], [8.394, 4.509, 5.396], [8.338, 4.94, 8.646], [3.43, 1.327, 7.595], [1.965, 6.646, 8.88], [0.536, 7.417, 8.938], [7.182, 9.216, 11.554], [4.382, 4.26, 8.198], [9.177, 4.147, 9.75], [0.031, 8.687, 8.067], [7.431, 8.528, 7.643], [2.246, 9.698, 9.822], [3.421, 8.55, 11.726], [5.811, 8.921, 12.376], [0.649, 3.451, 6.318], [0.347, 5.81, 5.608], [7.007, 9.777, 10.021], [4.195, 2.248, 6.508], [9.213, 5.822, 5.923], [9.158, 5.789, 7.55], [6.406, 3.726, 11.753], [9.852, 1.128, 6.074], [4.333, 6.492, 13.083], [2.123, 4.524, 11.016], [8.248, 0.815, 6.247], [3.086, 7.684, 8.262], [8.273, 8.459, 6.228], [10.147, 2.132, 8.35], [0.489, 8.476, 13.668], [4.467, 3.304, 9.5], [3.798, 1.894, 9.067], [8.59, 1.453, 12.175], [1.044, 9.232, 12.307], [5.425, 6.902, 10.819], [8.933, 0.945, 22.194], [5.01, 9.781, 22.895], [6.993, 5.678, 19.395], [3.736, 2.639, 24.093], [5.209, 6.102, 22.582], [5.578, 9.489, 20.811], [9.302, 7.675, 21.727], [4.895, 2.404, 18.708], [6.127, 2.521, 20.437], [1.532, 7.409, 17.646], [8.563, 9.149, 16.586], [2.629, 7.664, 23.839], [3.236, 2.046, 19.756], [0.841, 4.315, 22.4], [5.103, 2.569, 22.552], [7.563, 0.902, 23.73], [0.172, 6.311, 22.382], [8.3, 9.554, 20.487], [9.506, 4.251, 19.065], [8.697, 6.061, 14.047], [2.389, 4.318, 23.702], [3.19, 9.619, 24.288], [8.662, 3.752, 21.805], [6.918, 6.921, 21.536], [10.271, 2.513, 22.659], [1.762, 0.715, 19.966], [5.809, 8.05, 23.384], [6.658, 5.889, 24.08], [3.596, 4.222, 22.057], [6.124, 4.287, 22.175], [1.4, 5.366, 15.82], [8.523, 9.423, 23.693], [0.935, 8.26, 22.93], [1.224, 7.963, 19.518], [9.597, 1.424, 16.248], [7.095, 0.605, 20.254], [7.188, 7.723, 16.176], [7.784, 7.524, 23.254], [4.309, 4.371, 19.376], [8.932, 2.572, 24.212], [7.327, 1.967, 15.2], [1.258, 2.648, 24.264], [1.36, 6.073, 24.143], [0.913, 0.656, 22.724], [2.793, 9.379, 19.598], [7.926, 7.66, 19.871], [9.529, 3.829, 16.575], [6.601, 8.174, 18.359], [10.021, 9.752, 22.131], [3.663, 7.692, 22.181], [6.398, 3.602, 17.976], [7.741, 3.835, 19.863], [5.947, -0.041, 24.47], [4.766, 9.144, 19.053], [0.715, 2.332, 20.707], [0.436, 9.624, 20.387], [5.828, 0.556, 18.739], [2.602, 6.94, 16.061], [10.051, 2.397, 18.054], [7.163, 7.302, 14.256], [7.695, 4.215, 23.578], [7.536, 4.426, 14.675], [6.226, 0.84, 22.166], [1.323, 6.283, 20.594], [-0.226, 9.768, 14.4], [6.457, 2.654, 24.06], [9.088, 5.948, 23.59], [3.613, 0.842, 22.216], [3.814, 5.93, 24.101], [8.516, 0.054, 15.31], [2.489, 1.038, 23.863], [4.294, 7.159, 19.114], [10.025, 7.29, 13.253], [1.433, 0.876, 13.85], [6.177, 5.943, 16.71], [4.569, 9.74, 15.567], [9.722, 7.303, 19.049], [2.161, 4.059, 20.239], [5.234, 5.727, 18.384], [8.9, 6.531, 15.989], [0.915, 0.979, 18.293], [6.45, 9.801, 15.36], [1.417, 3.737, 17.974], [8.435, 1.878, 19.24], [9.798, 4.3, 13.752], [5.871, 3.777, 15.814], [4.074, 10.034, 17.295], [4.382, 7.895, 15.608], [2.467, 3.783, 16.327], [10.265, 5.721, 17.48], [3.661, 5.442, 17.112], [4.046, 2.714, 16.857], [3.347, 0.131, 14.55], [1.632, 2.593, 15.218], [3.84, 4.492, 14.802], [8.953, 3.107, 14.932]]}, "notes_on_the_results": {"known_limit": "Where our DFT code holds a lanthanide's 4f shell in the core, it uses pslibrary's PAW files with an added f projector. That projector was set by agreement with VASP, so a repeat in VASP isn't wholly independent. "}, "run_times": ["melt and quench of 2 cells with the learned potential PET-MAD, 64 runs (168 atoms): 2,017 to 6,355 s each on 4 vCPUs (AMD EPYC, Intel Xeon).", "r²SCAN relaxation in our DFT code, 128 runs (168 atoms): 111 to 1,017 s each on 16 vCPUs (AMD EPYC, Intel Xeon).", "HSE06 single point in our DFT code, 4 runs (168 atoms): 610 to 1,222 s each on 16 vCPUs (AMD EPYC, Intel Xeon)."]}